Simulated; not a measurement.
{"material": "amorphous SiO₂/largely crystalline HfO₂ with an oxide layer of 50% Be and 50% V, at 10.9×10¹⁴ cations/cm²", "family": "thinner and thicker dipole layers between amorphous silica and largely crystalline hafnia", "design": {"dopant": "V", "codopant": "Be", "share": 50, "cations": 12}, "added_cations_1e14_per_cm2": {"Be": 5.44, "V": 5.44}, "method": "Learned potentials made this structure. NEP89 quenched the two films, and PET-MAD relaxed them, and then, with every mass set to 25 u, melted the middle of the stack at 5000 K, held it at 3200 K for 4.5 ps, cooled it to 1400 K in 9 ps and then to 100 K, and relaxed it. r²SCAN at 500 eV (PAW, Γ point, dipole correction) then relaxed it for up to 12 steps, towards 0.12 eV/Å. Atoms tagged 0 stayed where the potentials put them, and those tagged 2 moved as one body. The undoped stacks' and crystalline oxides' values were calculated beforehand in the DFT code, with the same PAW files. A threshold shift is the vacuum step of a blank, which is the same stack with a layer of HfO₂, less this stack's. The blank's layer has as many cations as this one. What HSE06 adds to the blank is taken from a blank with eight. No cell was tested for whether bonds still join the silica to the hafnia.", "check_against_measurements": "At this dose the method failed its check. With La, Al and Y, mean shifts from the blank were 0.37 V off, where predicting no shift gives 0.29, though the three came out in the measured order. From the stack with no layer, which wasn't the check's zero, they were 0.20 V off. The measured values were interpolated or scaled from other doses, and the other elements and quantities are unchecked at this one. No measured shift was compared for Be. No measured shift was compared for V.", "limits": "There is no silicon channel, gate metal or fixed charge, and the layer was put at the interface by hand. The potentials have no explicit long-range electrostatics. PET-MAD's energies favour large dipoles more than r²SCAN's do, so it probably exaggerates differences between layers. The slab's free faces can set its gap. The melt's height is fixed by an assumed volume for each oxide, which the added thickness mostly repeats.", "note": "This is one small glass. Its step scatters from glass to glass by 0.6 to 1.2 V, depending on the layer, so only the mean of many is a prediction. A state's shares are as the DFT code divides it among the atoms, and another division would give other shares.", "zero_of_the_shifts": "The blank only adds HfO₂ to HfO₂, which should shift nothing, yet its vacuum step lies 0.41 ± 0.05 V from that of the stack with no layer, for an unknown cause. So the zero of these shifts is unsure by about that much, and those from the blank were mostly more negative than the measured ones. This layer's mean shift is negative from the blank and positive from the stack with no layer, so the calculation doesn't show which way it moves a threshold.", "threshold_shift_of_all_cells_V": {"mean": -0.042, "standard_error": 0.078, "cells": 124, "mean_from_the_stack_with_no_layer": 0.357}, "r2SCAN": {"vacuum_step_hafnia_less_silica_eV": -2.325, "slab_gap_eV": 2.018, "highest_filled_state_shares": {"Si": 0.04, "O": 0.94, "Hf": 0.0, "Be": 0.02, "V": 0.0}, "lowest_empty_state_shares": {"Si": 0.01, "O": 0.28, "Hf": 0.03, "Be": 0.0, "V": 0.68}, "threshold_shift_V": 0.711, "largest_force_left_eV_per_angstrom": 0.083, "dopants": {"Be": {"effective_coordination_number": 3.38, "oxygen_bond_angstrom": 1.591, "share_of_its_oxygens_on_Si": 0.29, "share_of_its_oxygens_on_Hf": 0.59}, "V": {"effective_coordination_number": 3.65, "oxygen_bond_angstrom": 1.703, "share_of_its_oxygens_on_Si": 0.3, "share_of_its_oxygens_on_Hf": 0.48}}, "Si_O_Si_bridges": 40, "oxygens_on_one_Si": 16, "O_O_bonds": 0}, "structure_from_the_learned_potentials": {"cell_angstrom": [10.5, 10.5, 30.0], "elements": "Si O Si O O Si Si O Si O O O O Si O Si O O O O Si O Si O O Si Si Si O O O O Si O O Si O O O Si O O O Si O Si O O O O O O O Si Si O O O O O O O Si Si Si O Si O O Si O O Hf Hf Hf Hf Hf O O O Hf Hf O Hf Hf O O O O O O Hf O O O O O O Hf Hf O Hf O O O O O O Hf O O O Hf O Hf O Hf Hf O O O O O Hf O Hf O O O O O Hf Hf O Hf Hf O O O O O O O O Be V O O O Be O O Be Be V O O V O V Be O O O O O V V O O O O O O O O Be", "tags": "111100101001000000000101111000010101001010100010101100110001111111110011222122222111221121121212111112121112121222121121221212121221122121112122111111111111111111111111111111111", "positions_angstrom": [[7.233, 4.812, 9.148], [0.698, 2.585, 13.952], [1.026, 1.453, 12.753], [8.622, 9.229, 12.267], [0.617, 8.298, 5.817], [5.634, 7.336, 8.497], [5.658, 4.215, 11.613], [6.863, 6.361, 8.947], [7.542, 9.338, 13.439], [8.092, 10.269, 7.893], [0.619, 5.64, 5.952], [4.954, 8.102, 9.766], [3.835, 1.949, 5.326], [0.667, 4.243, 6.782], [4.625, 6.351, 7.671], [8.202, 0.136, 6.298], [4.425, 3.103, 7.568], [7.179, 9.641, 5.486], [0.771, 4.534, 8.381], [8.822, 2.155, 8.527], [4.677, 1.736, 8.406], [6.077, 4.146, 10.065], [8.435, 2.931, 7.16], [2.373, 8.77, 9.885], [6.227, 5.378, 12.577], [3.023, 5.563, 11.481], [3.428, 10.202, 13.297], [1.352, 7.004, 6.412], [7.817, 1.752, 6.175], [5.42, 7.312, 5.325], [9.778, 3.491, 6.46], [10.343, 9.447, 10.329], [3.579, 0.453, 5.969], [10.412, 3.976, 11.65], [2.006, 3.444, 6.35], [3.693, 8.405, 10.746], [9.753, 10.49, 5.818], [1.272, 7.04, 8.046], [3.626, 7.043, 11.639], [5.799, 8.831, 5.891], [3.909, 9.56, 11.895], [2.869, 7.014, 5.864], [1.903, 0.211, 13.298], [7.788, 0.97, 8.941], [6.238, 1.427, 8.73], [0.658, 9.84, 6.314], [8.529, 4.745, 10.072], [2.009, 0.063, 5.76], [0.028, 6.313, 10.283], [0.725, 9.852, 7.923], [8.151, 0.511, 10.443], [10.136, 0.891, 12.178], [3.978, 0.544, 7.547], [3.627, 3.347, 6.172], [9.045, 5.627, 14.001], [1.609, 0.8, 9.959], [5.976, 8.555, 7.484], [4.214, 4.76, 5.573], [7.401, 4.099, 7.683], [1.933, 5.243, 12.679], [7.867, 6.447, 14.787], [3.958, 1.941, 9.829], [9.63, 5.247, 11.134], [1.122, 5.896, 9.178], [9.351, 10.282, 11.272], [4.065, 4.361, 11.659], [1.185, 9.861, 9.488], [9.022, 6.028, 12.444], [4.566, 9.791, 5.408], [4.319, 6.324, 6.068], [1.968, 2.45, 11.855], [2.468, 5.504, 9.977], [6.869, 4.373, 23.143], [9.457, 2.62, 24.242], [4.206, 9.622, 24.235], [0.109, 6.094, 20.505], [9.459, 9.62, 24.239], [8.31, 0.873, 24.667], [5.46, 6.121, 22.659], [2.738, 6.122, 22.854], [1.623, 4.373, 23.146], [5.261, 5.988, 20.319], [2.154, 4.667, 17.109], [6.207, 3.135, 17.021], [9.456, 6.119, 24.241], [5.5, 4.376, 24.618], [10.146, 3.744, 16.698], [1.247, 4.466, 21.108], [0.25, 7.875, 24.608], [1.419, 7.76, 20.988], [4.089, 0.858, 20.64], [1.623, 7.873, 23.138], [1.435, 9.411, 19.003], [8.308, 4.373, 24.67], [5.261, 10.417, 16.702], [0.249, 4.368, 24.616], [3.646, 5.94, 18.905], [1.95, 3.04, 19.105], [5.796, 6.58, 14.074], [7.739, 8.398, 19.484], [0.991, 0.89, 20.97], [6.872, 7.868, 23.14], [0.953, 6.506, 18.682], [2.736, 2.625, 22.858], [6.774, 0.897, 21.047], [8.851, 10.13, 19.912], [4.087, 7.918, 20.388], [0.211, 2.615, 22.66], [5.308, 2.409, 20.501], [7.99, 6.119, 22.848], [1.684, 7.92, 13.367], [5.457, 2.631, 22.658], [6.873, 0.873, 23.14], [2.736, 9.623, 22.846], [0.39, 2.747, 20.458], [5.499, 0.874, 24.607], [5.057, 9.662, 20.671], [0.225, 9.54, 20.493], [8.31, 7.866, 24.667], [6.131, 4.992, 16.181], [7.985, 2.624, 22.853], [3.059, 7.876, 24.665], [9.086, 5.88, 17.331], [4.206, 2.624, 24.244], [6.567, 7.93, 21.056], [1.62, 0.872, 23.14], [6.838, 4.258, 20.828], [3.059, 0.871, 24.666], [9.391, 7.691, 20.384], [0.208, 9.624, 22.654], [5.5, 7.873, 24.611], [0.548, 5.777, 16.755], [2.536, 7.78, 19.061], [3.059, 4.376, 24.675], [4.208, 6.123, 24.244], [7.222, 6.486, 16.908], [5.459, 9.618, 22.651], [3.759, 9.344, 14.645], [7.681, 3.795, 18.191], [4.312, 4.126, 20.246], [0.215, 6.118, 22.661], [3.578, 8.522, 17.457], [0.25, 0.868, 24.614], [7.982, 9.62, 22.858], [8.16, 0.972, 20.287], [9.85, 2.968, 15.105], [0.04, 5.791, 14.677], [6.152, 2.325, 15.14], [9.601, 4.544, 19.573], [9.092, 4.386, 17.945], [4.292, 3.426, 17.567], [6.886, 0.362, 13.299], [8.101, 3.731, 19.849], [1.227, 3.828, 12.326], [4.554, 9.018, 16.195], [1.764, 7.069, 15.87], [6.125, 2.814, 12.335], [3.084, 4.184, 18.454], [9.06, 1.617, 15.307], [8.582, 9.912, 16.546], [2.598, 1.81, 10.446], [7.644, 0.655, 17.288], [5.762, 7.732, 15.971], [6.333, 8.291, 13.285], [8.716, 4.018, 14.259], [10.123, 10.081, 16.845], [5.891, 1.692, 13.604], [2.039, 6.627, 14.189], [5.888, 1.842, 18.639], [3.8, 6.415, 14.251], [8.905, 2.303, 20.165], [8.078, 8.394, 17.455], [6.57, 6.581, 18.852], [8.251, 9.353, 14.881], [6.175, 9.682, 19.039], [4.288, 1.106, 13.501], [6.232, 0.393, 18.0]]}, "structure_after_r2SCAN": {"cell_angstrom": [10.5, 10.5, 30.0], "elements": "Si O Si O O Si Si O Si O O O O Si O Si O O O O Si O Si O O Si Si Si O O O O Si O O Si O O O Si O O O Si O Si O O O O O O O Si Si O O O O O O O Si Si Si O Si O O Si O O Hf Hf Hf Hf Hf O O O Hf Hf O Hf Hf O O O O O O Hf O O O O O O Hf Hf O Hf O O O O O O Hf O O O Hf O Hf O Hf Hf O O O O O Hf O Hf O O O O O Hf Hf O Hf Hf O O O O O O O O Be V O O O Be O O Be Be V O O V O V Be O O O O O V V O O O O O O O O Be", "tags": "111100101001000000000101111000010101001010100010101100110001111111110011222122222111221121121212111112121112121222121121221212121221122121112122111111111111111111111111111111111", "positions_angstrom": [[7.249, 4.815, 9.127], [0.694, 2.319, 13.988], [1.008, 1.282, 12.717], [8.563, 9.053, 12.13], [0.617, 8.298, 5.817], [5.634, 7.336, 8.497], [5.662, 3.97, 11.554], [6.863, 6.361, 8.947], [7.465, 9.026, 13.288], [8.092, 10.269, 7.893], [0.619, 5.64, 5.952], [4.969, 8.096, 9.765], [3.835, 1.949, 5.326], [0.667, 4.243, 6.782], [4.625, 6.351, 7.671], [8.202, 0.136, 6.298], [4.425, 3.103, 7.568], [7.179, 9.641, 5.486], [0.771, 4.534, 8.381], [8.822, 2.155, 8.527], [4.677, 1.736, 8.406], [6.136, 4.076, 10.035], [8.435, 2.931, 7.16], [2.364, 8.678, 9.887], [6.298, 4.972, 12.638], [3.082, 5.486, 11.405], [3.39, 10.048, 13.279], [1.352, 7.004, 6.412], [7.817, 1.752, 6.175], [5.42, 7.312, 5.325], [9.778, 3.491, 6.46], [10.326, 9.352, 10.28], [3.579, 0.453, 5.969], [10.425, 3.852, 11.565], [2.006, 3.444, 6.35], [3.698, 8.338, 10.732], [9.753, 10.49, 5.818], [1.272, 7.04, 8.046], [3.667, 6.963, 11.611], [5.799, 8.831, 5.891], [3.929, 9.49, 11.872], [2.869, 7.014, 5.864], [1.856, 0.008, 13.24], [7.788, 0.97, 8.941], [6.238, 1.427, 8.73], [0.658, 9.84, 6.314], [8.588, 4.748, 9.979], [2.009, 0.063, 5.76], [0.13, 6.257, 10.325], [0.725, 9.852, 7.923], [8.144, 0.473, 10.431], [10.1, 0.744, 12.162], [3.978, 0.544, 7.547], [3.627, 3.347, 6.172], [9.096, 5.405, 13.911], [1.623, 0.692, 10.004], [5.976, 8.555, 7.484], [4.214, 4.76, 5.573], [7.401, 4.099, 7.683], [1.956, 5.121, 12.555], [7.956, 6.221, 14.736], [3.952, 1.92, 9.829], [9.679, 5.162, 11.068], [1.174, 5.881, 9.16], [9.315, 10.165, 11.218], [4.09, 4.259, 11.598], [1.183, 9.777, 9.478], [9.044, 5.89, 12.387], [4.566, 9.791, 5.408], [4.319, 6.324, 6.068], [1.967, 2.316, 11.864], [2.554, 5.467, 9.892], [6.865, 4.051, 22.916], [9.452, 2.298, 24.015], [4.202, 9.3, 24.007], [0.126, 5.776, 20.301], [9.454, 9.298, 24.012], [8.305, 0.552, 24.44], [5.456, 5.799, 22.432], [2.734, 5.8, 22.627], [1.618, 4.051, 22.918], [5.238, 5.752, 20.098], [2.228, 4.354, 16.782], [6.208, 2.933, 16.788], [9.451, 5.797, 24.014], [5.496, 4.054, 24.391], [10.149, 3.454, 16.618], [1.244, 4.133, 20.891], [0.246, 7.553, 24.381], [1.448, 7.454, 20.764], [4.112, 0.589, 20.394], [1.618, 7.552, 22.911], [1.35, 9.038, 18.721], [8.304, 4.051, 24.442], [5.425, 10.214, 16.46], [0.245, 4.046, 24.388], [3.692, 5.664, 18.619], [1.932, 2.8, 18.843], [5.797, 6.203, 14.074], [7.759, 8.121, 19.293], [1.006, 0.576, 20.723], [6.867, 7.546, 22.912], [1.052, 6.104, 18.524], [2.731, 2.303, 22.631], [6.776, 0.586, 20.819], [8.862, 9.826, 19.745], [4.093, 7.636, 20.16], [0.207, 2.293, 22.432], [5.335, 2.16, 20.265], [7.986, 5.797, 22.621], [1.73, 7.756, 13.336], [5.453, 2.309, 22.431], [6.869, 0.551, 22.913], [2.731, 9.302, 22.619], [0.39, 2.425, 20.213], [5.494, 0.552, 24.38], [5.07, 9.402, 20.437], [0.23, 9.218, 20.267], [8.305, 7.544, 24.44], [6.104, 4.806, 15.916], [7.981, 2.303, 22.626], [3.055, 7.555, 24.438], [9.168, 5.631, 17.208], [4.202, 2.302, 24.017], [6.566, 7.628, 20.84], [1.616, 0.551, 22.913], [6.864, 3.9, 20.617], [3.055, 0.549, 24.438], [9.416, 7.376, 20.154], [0.204, 9.302, 22.427], [5.496, 7.551, 24.384], [0.6, 5.479, 16.597], [2.551, 7.488, 18.817], [3.054, 4.054, 24.448], [4.204, 5.802, 24.017], [7.309, 6.209, 16.776], [5.454, 9.297, 22.424], [3.768, 9.118, 14.564], [7.66, 3.63, 17.949], [4.324, 3.868, 20.032], [0.211, 5.796, 22.434], [3.68, 8.412, 17.377], [0.245, 0.546, 24.386], [7.978, 9.298, 22.63], [8.148, 0.671, 20.033], [9.817, 2.689, 15.032], [0.12, 5.539, 14.542], [6.269, 2.119, 14.932], [9.586, 4.249, 19.397], [9.126, 4.133, 17.78], [4.306, 3.111, 17.362], [6.675, -0.005, 13.153], [8.101, 3.432, 19.638], [1.276, 3.73, 12.152], [4.642, 8.812, 16.067], [1.779, 6.872, 15.826], [6.005, 2.462, 12.119], [3.084, 3.921, 18.188], [8.97, 1.362, 15.198], [8.658, 9.627, 16.358], [2.614, 1.705, 10.45], [7.815, 0.322, 17.248], [5.795, 7.49, 15.883], [6.356, 7.881, 13.176], [8.757, 3.802, 14.167], [10.221, 9.779, 16.534], [5.836, 1.419, 13.462], [2.043, 6.433, 14.122], [5.974, 1.603, 18.407], [3.793, 6.155, 14.183], [8.898, 1.997, 19.899], [8.155, 8.089, 17.28], [6.584, 6.297, 18.678], [8.176, 9.114, 14.729], [6.202, 9.41, 18.822], [4.191, 0.976, 13.577], [6.33, 0.143, 17.798]]}, "run_times": ["melt and quench of 2 cells with the learned potential PET-MAD, 64 runs (177 atoms): 2,160 to 5,797 s each on 4 vCPUs (AMD EPYC, Intel Xeon).", "r²SCAN relaxation, 128 runs (177 atoms): 133 to 955 s each on 16 vCPUs (AMD EPYC, Intel Xeon).", "HSE06 single point, 4 runs (177 atoms): 702 to 1,275 s each on 16 vCPUs (AMD EPYC, Intel Xeon)."]}